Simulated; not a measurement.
{"material": "amorphous Ti₀.₇Mg₀.₃O₁.₇ on In₂AsP", "family": "amorphous insulators on silicon, germanium and other cubic channels", "design": {"channel": "In2AsP", "host": "Ti", "guest": "Mg", "share": 0.3, "nitrogen": 0}, "what": "one cell of amorphous Ti₀.₇Mg₀.₃O₁.₇", "formula": "Mg12Ti28O68", "method": "Quenched from the melt with the learned potential PET-MAD, which also gave the vibrations, and relaxed with its cell in r²SCAN (our DFT code). The gap with vibrations is from one snapshot, so its difference from the gap at rest is noisy. A gap is at Γ. It passes over one filled level for every 20 anions, and up to as many empty ones that are spread over fewer than ten atoms. The number of empty levels that are passed over is 1 in r²SCAN, 0 in HSE06, and in dielectric-dependent PBE0 0 at rest and 3 in the snapshot. So those four gaps may not all end on the same level. With no empty level passed over in each, and the same filled ones, the gaps would be 3.28, 4.50, 5.21 and 4.63 eV. Our DFT code is version 0.2.0, and VASP is version 6.6.1, in our patched build r10. PET-MAD gives forces in two ways, as the gradient of its energy and by a quicker direct prediction, which needn't agree with it. This cell was quenched with the gradient, and the glasses in the method's own check against measurements with the direct forces. The optical permittivity is from r²SCAN in VASP.", "check_against_measurements": {"summary": "This method failed its check, against internal photoemission from one group on 12 channels and photoemission from seven groups on silicon. Between channels, a change in the insulator's conduction edge over the channel's valence edge was 0.68 eV off (root mean square), where 0.5 was allowed and predicting no change gives 0.70. A change of insulator was 0.69 eV off for electrons, against 0.64, and 0.87 for holes, against 0.92. Without silica, both were about twice as far off as predicting no change. Against internal photoemission, the conduction edges of insulators other than silica lay 0.5 eV too low on silicon, on average, and 0.5 eV too high on germanium. Barriers for holes were 0.7 eV too high on average, and Al₂O₃'s and HfO₂'s on silicon 0.9 to 2.3 eV too high. Nine of the alloy channels weren't compared, SiGe among them. The channel's gap, which the barrier for electrons subtracts, is unchecked, as are the density, the permittivity and the bonds.", "properties": {}}, "caveats": ["By our own rule, a cell is partly crystallised if its cations' strongest Bragg peak is over half a perfect crystal's. Glassy ones have 0.15 to 0.4 of it, and some lie between.", "The hybrid's gaps of these glasses can miss those of real films by about 2 eV either way. Silica's is 9.9 eV against a measured 8.9 (Afanas'ev and Stesmans, 2000)."], "quench_ps": 13.8, "partly_crystallised": false, "density_g_cm3": 3.255, "optical_permittivity_zz": 4.096, "gap_ev": {"r2scan": 3.327, "hse06": 4.501, "dielectric_dependent_pbe0": 5.215, "dielectric_dependent_pbe0_with_vibrations": 4.807}, "cations": {"Mg": {"anions_around": 5.0, "median_bond_angstrom": 2.044}, "Ti": {"anions_around": 5.25, "median_bond_angstrom": 1.923}}, "largest_force_left_ev_angstrom": 0.052, "structure_from_learned_potential": {"lattice_angstrom": [[11.187, 0.0, 0.0], [0.0, 11.187, 0.0], [0.0, 0.0, 11.187]], "sites_fractional": [["Mg", 0.7174, 0.3322, 0.1368], ["O", 0.956, 0.1726, 0.7434], ["O", 0.426, 0.4788, 0.3864], ["Mg", 0.9613, 0.8941, 0.6871], ["Ti", 0.4745, 0.8156, 0.3656], ["O", 0.7214, 0.7222, 0.2056], ["O", 0.9866, 0.7704, 0.3726], ["Ti", 0.2458, 0.0528, 0.3727], ["O", 0.4044, 0.5463, 0.1291], ["O", 0.8439, 0.9182, 0.8253], ["O", 0.5959, 0.5493, 0.5748], ["O", 0.9511, 0.6109, 0.1937], ["O", 0.4868, 0.7783, 0.0279], ["O", 0.8976, 0.3042, 0.1693], ["Ti", 0.0493, 0.3174, 0.7557], ["Mg", 0.5573, 0.6389, 0.1192], ["Ti", 0.9621, 0.6036, 0.3655], ["O", 0.6033, 0.7297, 0.7951], ["Mg", 0.8114, 0.4489, 0.8404], ["Ti", 0.4385, 0.4824, 0.5499], ["O", 0.6988, 0.9633, 0.0637], ["Mg", 0.8507, 0.4133, 0.5357], ["Ti", 0.2897, 0.4748, 0.7669], ["Ti", 0.6049, 0.2938, 0.9128], ["O", 0.9002, 0.5602, 0.9607], ["O", 0.2323, 0.323, 0.4588], ["O", 0.3385, 0.4358, 0.9135], ["Ti", 0.958, 0.946, 0.3798], ["O", 0.1118, 0.9758, 0.7561], ["O", 0.4569, 0.2116, 0.8738], ["O", 0.181, 0.8283, 0.5557], ["O", 0.2193, 0.0649, 0.9638], ["Ti", 0.1666, 0.7768, 0.4004], ["Ti", 0.5287, 0.9319, 0.0645], ["O", 0.9163, 0.1063, 0.3263], ["Ti", 0.7399, 0.8775, 0.2217], ["O", 0.5693, 0.9745, 0.6662], ["O", 0.0618, 0.7407, 0.9901], ["O", 0.2956, 0.2916, 0.1178], ["Ti", 0.5968, 0.571, 0.7422], ["Mg", 0.7122, 0.6804, 0.528], ["O", 0.9724, 0.9625, 0.5279], ["Mg", 0.3563, 0.1636, 0.014], ["Ti", 0.098, 0.6558, 0.1191], ["Ti", 0.7526, 0.1359, 0.3855], ["Ti", 0.665, 0.9532, 0.5474], ["O", 0.2113, 0.3277, 0.7224], ["Ti", 0.0873, 0.0833, 0.8924], ["O", 0.5898, 0.8048, 0.4769], ["O", 0.7772, 0.3047, 0.95], ["Ti", 0.246, 0.9553, 0.6661], ["Ti", 0.7738, 0.7589, 0.7866], ["Mg", 0.3044, 0.2252, 0.6005], ["O", 0.7812, 0.935, 0.3734], ["Ti", 0.9615, 0.2722, 0.309], ["O", 0.3607, 0.1757, 0.3269], ["O", 0.6998, 0.5206, 0.1], ["O", 0.4401, 0.0524, 0.1181], ["O", 0.773, 0.8213, 0.6268], ["O", 0.3534, 0.0809, 0.7027], ["O", 0.8359, 0.5761, 0.4587], ["O", 0.4899, 0.6854, 0.2729], ["O", 0.8909, 0.8844, 0.1521], ["O", 0.7714, 0.0946, 0.5731], ["O", 0.6006, 0.0609, 0.4357], ["O", 0.5658, 0.9062, 0.2415], ["O", 0.0757, 0.2515, 0.9132], ["O", 0.1869, 0.6002, 0.7882], ["O", 0.1084, 0.6122, 0.4497], ["O", 0.3315, 0.8329, 0.7309], ["Ti", 0.1352, 0.4441, 0.4962], ["O", 0.6754, 0.1826, 0.255], ["O", 0.2676, 0.5201, 0.5816], ["Ti", 0.5019, 0.0794, 0.784], ["Ti", 0.35, 0.5887, 0.2932], ["O", 0.7847, 0.7565, 0.9671], ["O", 0.2223, 0.0753, 0.5262], ["O", 0.961, 0.7236, 0.7658], ["O", 0.0138, 0.429, 0.3639], ["O", 0.1284, 0.9363, 0.3334], ["O", 0.6596, 0.1552, 0.8018], ["O", 0.9926, 0.456, 0.8037], ["O", 0.8246, 0.2883, 0.414], ["O", 0.4379, 0.3425, 0.6135], ["O", 0.3641, 0.9427, 0.369], ["O", 0.2357, 0.4633, 0.2528], ["Mg", 0.9264, 0.2378, 0.0101], ["Ti", 0.0321, 0.6229, 0.8647], ["O", 0.1478, 0.5295, 0.0341], ["O", 0.9518, 0.0582, 0.9897], ["O", 0.6123, 0.4497, 0.8467], ["O", 0.0211, 0.3808, 0.5886], ["Ti", 0.7945, 0.1845, 0.7068], ["O", 0.1268, 0.2007, 0.2899], ["Ti", 0.8453, 0.9243, 0.9947], ["Mg", 0.4542, 0.8021, 0.8516], ["Ti", 0.2911, 0.4486, 0.0699], ["Mg", 0.2702, 0.6927, 0.6398], ["O", 0.2049, 0.7045, 0.2357], ["O", 0.3333, 0.7111, 0.4249], ["O", 0.7867, 0.3406, 0.6817], ["O", 0.4224, 0.5754, 0.7196], ["Mg", 0.5133, 0.0912, 0.2793], ["O", 0.767, 0.5956, 0.7346], ["O", 0.4956, 0.9681, 0.8982], ["Ti", 0.2571, 0.2967, 0.2862], ["Ti", 0.8146, 0.6281, 0.0819], ["O", 0.5641, 0.2988, 0.0604]]}, "structure_after_r2scan": {"lattice_angstrom": [[11.113, -0.018, -0.269], [-0.018, 10.928, 0.206], [-0.269, 0.206, 11.435]], "sites_fractional": [["Mg", 0.7242, 0.3237, 0.129], ["O", 0.952, 0.1729, 0.7493], ["O", 0.4012, 0.4545, 0.3612], ["Mg", 0.9438, 0.91, 0.6909], ["Ti", 0.481, 0.8144, 0.3581], ["O", 0.726, 0.7196, 0.1957], ["O", 0.9937, 0.7653, 0.3681], ["Ti", 0.2526, 0.0617, 0.3704], ["O", 0.3958, 0.5528, 0.1175], ["O", 0.8341, 0.9296, 0.8274], ["O", 0.5579, 0.5644, 0.5781], ["O", 0.95, 0.5954, 0.1988], ["O", 0.4862, 0.7759, 0.0354], ["O", 0.91, 0.3046, 0.1666], ["Ti", 0.0435, 0.3207, 0.7542], ["Mg", 0.561, 0.6348, 0.1262], ["Ti", 0.9612, 0.5975, 0.3714], ["O", 0.6057, 0.7377, 0.8035], ["Mg", 0.8015, 0.4491, 0.8267], ["Ti", 0.4285, 0.4658, 0.5247], ["O", 0.6989, 0.9695, 0.0624], ["Mg", 0.8421, 0.402, 0.5283], ["Ti", 0.2899, 0.4827, 0.7767], ["Ti", 0.6084, 0.2885, 0.9079], ["O", 0.8856, 0.5537, 0.9561], ["O", 0.2366, 0.3368, 0.4666], ["O", 0.3271, 0.4088, 0.9153], ["Ti", 0.9665, 0.9416, 0.3856], ["O", 0.105, 0.979, 0.7568], ["O", 0.4578, 0.2116, 0.8641], ["O", 0.2027, 0.8247, 0.5513], ["O", 0.2286, 0.0677, 0.9639], ["Ti", 0.1762, 0.773, 0.403], ["Ti", 0.5278, 0.934, 0.0625], ["O", 0.9314, 0.1079, 0.3349], ["Ti", 0.7455, 0.8784, 0.2174], ["O", 0.5538, 0.9846, 0.6546], ["O", 0.0524, 0.727, 0.0066], ["O", 0.3033, 0.2928, 0.1301], ["Ti", 0.5814, 0.5809, 0.7425], ["Mg", 0.7171, 0.6776, 0.5466], ["O", 0.9863, 0.9492, 0.5317], ["Mg", 0.3647, 0.1813, 0.0097], ["Ti", 0.0983, 0.629, 0.1277], ["Ti", 0.7586, 0.1301, 0.3768], ["Ti", 0.6594, 0.9552, 0.5531], ["O", 0.2043, 0.3442, 0.703], ["Ti", 0.0928, 0.0822, 0.8927], ["O", 0.5937, 0.8061, 0.4758], ["O", 0.7809, 0.3017, 0.9466], ["Ti", 0.2371, 0.9584, 0.6687], ["Ti", 0.7741, 0.7651, 0.7967], ["Mg", 0.3031, 0.2263, 0.6027], ["O", 0.7905, 0.9333, 0.3671], ["Ti", 0.9701, 0.2749, 0.3106], ["O", 0.3735, 0.1873, 0.3331], ["O", 0.6995, 0.5141, 0.102], ["O", 0.442, 0.0562, 0.1132], ["O", 0.7711, 0.8326, 0.6328], ["O", 0.339, 0.0858, 0.7125], ["O", 0.8329, 0.5751, 0.4602], ["O", 0.4955, 0.6745, 0.2743], ["O", 0.8943, 0.889, 0.1511], ["O", 0.7782, 0.0878, 0.5785], ["O", 0.61, 0.0648, 0.4285], ["O", 0.5717, 0.9031, 0.2382], ["O", 0.0857, 0.256, 0.9084], ["O", 0.1761, 0.5978, 0.7866], ["O", 0.1125, 0.6078, 0.4637], ["O", 0.3225, 0.8413, 0.7479], ["Ti", 0.1375, 0.4431, 0.5241], ["O", 0.6852, 0.1711, 0.242], ["O", 0.292, 0.5294, 0.5951], ["Ti", 0.4979, 0.0757, 0.7826], ["Ti", 0.3434, 0.5959, 0.2738], ["O", 0.7885, 0.762, 0.9698], ["O", 0.2328, 0.076, 0.5203], ["O", 0.9529, 0.7282, 0.7803], ["O", 0.0215, 0.429, 0.3757], ["O", 0.1367, 0.9367, 0.3394], ["O", 0.6586, 0.1491, 0.8039], ["O", 0.9794, 0.4569, 0.8004], ["O", 0.8252, 0.2892, 0.4004], ["O", 0.45, 0.3291, 0.6007], ["O", 0.377, 0.9493, 0.3574], ["O", 0.2143, 0.4772, 0.2246], ["Mg", 0.9396, 0.2452, 0.0086], ["Ti", 0.026, 0.6159, 0.8765], ["O", 0.1337, 0.5166, 0.0145], ["O", 0.9597, 0.0612, 0.9895], ["O", 0.6106, 0.4485, 0.8376], ["O", 0.0072, 0.3723, 0.5899], ["Ti", 0.7883, 0.1784, 0.7086], ["O", 0.1422, 0.2107, 0.3015], ["Ti", 0.8443, 0.9317, 0.9972], ["Mg", 0.4492, 0.7856, 0.8629], ["Ti", 0.2831, 0.4454, 0.0631], ["Mg", 0.2769, 0.6982, 0.6596], ["O", 0.202, 0.7068, 0.2327], ["O", 0.339, 0.7057, 0.4082], ["O", 0.7752, 0.3373, 0.6738], ["O", 0.4133, 0.6054, 0.7735], ["Mg", 0.5122, 0.087, 0.2753], ["O", 0.7518, 0.6032, 0.7196], ["O", 0.4987, 0.9613, 0.8964], ["Ti", 0.2733, 0.316, 0.2941], ["Ti", 0.8162, 0.6224, 0.082], ["O", 0.566, 0.2912, 0.0506]]}, "run_times": ["r²SCAN and HSE06 on the channel's crystal in our DFT code (8 atoms): 118 s on 16 vCPUs (AMD EPYC).", "melt and quench of the insulator on the channel with PET-MAD, 10 runs (254 atoms): 602 to 1,450 s each on 16 vCPUs (AMD EPYC, Intel Xeon).", "r²SCAN relaxation of the stack in our DFT code, 10 runs (254 atoms): 423 to 854 s each on 16 vCPUs (AMD EPYC, Intel Xeon).", "melt, quench and vibrations of the glass with PET-MAD, on its energy's gradient, 6 runs (108 atoms): 3,245 to 3,509 s each on 4 vCPUs (AMD EPYC).", "r²SCAN relaxation of the glass in our DFT code, 6 runs (108 atoms): 197 to 455 s each on 16 vCPUs (AMD EPYC).", "levels of the glass in our DFT code, once with HSE06 and twice with dielectric-dependent PBE0, 6 runs (108 atoms): 265 to 633 s each on 16 vCPUs (AMD EPYC, Intel Xeon)."]}